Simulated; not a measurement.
{"step": "Al(C2H5)(EtCp)* → Al(C2H5)* + (EtCp)*", "abbreviations": {"EtCp": "ethylcyclopentadienyl, C7H9"}, "face": "CoAl(110)", "about": "Part of a network of reactions for the thermal atomic layer deposition of CoAl on itself. The slab was cut from the crystal at rev-vdW-DF2's lattice (a = 2.839 Å), and is 6.2 Å thick, with its lowest 50% of atoms held and Al and Co outermost. It's the face that NiAl and RhAl have lowest in rev-vdW-DF2, and its surface energy is 5% above that of CoAl's own lowest, (210), at the middle of the film's range of chemical potentials. In rev-vdW-DF2's tests of this slab with Cl, CO and an adatom, a finer k-mesh than the energies' moved an energy of adsorption by up to 0.02 eV (0.8%), a wider cell (where the site was the same) by 0.006 eV (0.3%), and more held layers by 0.04 eV (1.9%), where the percentages are of those energies' mean size. The clean slab has no moment in rev-vdW-DF2, but r²SCAN+rVV10 has a magnetic state that is 41 meV an atom lower, which isn't used.", "method": "Plane-wave PAW DFT in our DFT code. rev-vdW-DF2 made the structures and vibrations, from starts that learned potentials proposed, and r²SCAN+rVV10, optB88-vdW and RPBE are single points on those structures. optB88-vdW is close kin to rev-vdW-DF2, so their agreement shows little, and RPBE has no dispersion, so it binds large fragments too weakly. A star marks what is adsorbed. Each fragment is alone in its cell on a clean face, where a film that grows is crowded and rough. Energies are electronic, with no zero-point energy unless they say so. The slab is Al56Co56, with its lowest 56 atoms held, in a cell of 1.60 nm² by 25 Å, with a dipole correction. Its k-mesh is 2×2 shifted for structures and 2×2 shifted for energies, which are extrapolated from a Gaussian smearing of 0.2 eV. Each energy had a search for lower electronic states. rev-vdW-DF2's also tested for a magnet, and the other methods have spin only where it found one. Wavenumbers are with the slab held still, so by the reduced mass the stretch of a bond to one of its atoms is too low, by up to about half where that atom is much the lighter. Reactants and products are each at their lowest found, and apart, from runs that aren't among those timed here. Atoms count as bonded within 1.22 times the sum of their covalent radii plus 0.1 Å, and hollows of different stacking aren't told apart.", "search": "The learned potential PET-MAD began 32 scans, and refined the lowest, which it also tried at 24 other places. Another learned potential climbed from 32 copies of the lowest tops. DFT tried 3 of the lowest paths, and a lower one may exist. Moves between sites and conformers are taken to be faster than the step. One calculator jumped between all these structures, which is the likely cause of any warning on its trajectory's energy.", "known_errors": ["Against 15 barriers of small molecules on Ru, Rh, Ir and NiAl, derived from measurements (three are those of functionals that match molecular beams, one of them RPBE), the mean absolute error was 0.41 eV (46% of the mean size) in rev-vdW-DF2, 0.50 (55%) in r²SCAN+rVV10, 0.35 (39%) in optB88-vdW and 0.16 (18%) in RPBE. On average rev-vdW-DF2 put the 7 from the gas 0.56 eV (77%) too low, the 5 splittings on the surface 0.29 eV (31%) too low and the 3 recombinations 0.28 eV (22%) too high. In rev-vdW-DF2, 29 differences between them of over 0.2 eV (0.87 on average) were 58% off, and 86% had the right sign. So rev-vdW-DF2 missed our pass mark (0.2 eV and 25%, with differences under 50% off and 85% right in sign). RPBE met it. Trends between faces are barely tested. No measured case had a halogen, a precursor or a large ligand, or was on Mo or a silicide.", "In all 26 whole reactions that were checked against tabulated enthalpies (of metal halides, carbonyls and RuO₄), all four methods put the way from the gaseous precursor to the film too far uphill, by a mean 1.6 to 1.9 eV a molecule (47% to 57% of the mean size). Their spread doesn't show this error, and how it's shared among the steps is unknown.", "A random 162 steps were searched again on PET-MAD alone, about three times as hard and from another seed. In rev-vdW-DF2 its top was over 0.1 eV lower (about 14% of a typical barrier) in 24, and that much higher in 11. Only 10 of the lower ones were converged saddles that lead to the products, and those were at most 0.5 eV lower.", "As a test of the program alone, VASP made r²SCAN+rVV10 single points on the same structures for 1099 steps of smaller fragments without spin. Its barriers differed from our DFT code's by a mean 0.004 eV (0.6% of their mean size), and by at most 0.03."], "outcome": "The top is a saddle that was converged on DFT's forces, with a negative curvature along its mode. DFT relaxations from its two sides gave the structures before and after it. Those could stop at 0.05 eV/Å, so either may be a shelf and no true minimum.", "top_above_the_reactants_eV": {"rev-vdW-DF2": 0.52, "r²SCAN+rVV10": 0.59, "optB88-vdW": 0.49, "RPBE": 0.22, "range": "0.37 eV, 81% of their mean size (0.10 eV without RPBE)"}, "reaction_energy_eV": {"rev-vdW-DF2": 0.1, "r²SCAN+rVV10": 0.23, "optB88-vdW": 0.02, "RPBE": -0.31, "range": "0.54 eV, 327% of their mean size (0.21 eV without RPBE)", "signs": "differ, but only by RPBE's"}, "rates": {"about": "By transition-state theory, at kT/h over the highest in free energy of the top and the two sides, with no tunnelling, diffusion or count of equivalent paths. Where two fragments meet, a constant is per site, and is to be multiplied by both coverages. The adsorbate's atoms vibrate harmonically on a rigid slab, with imaginary modes and those under 50 cm⁻¹ raised to that, which understates the entropy of what is loosely bound.", "°C": [200, 300, 400], "forward": {"rev-vdW-DF2_zero_point_change_to_the_top_eV": 0.0, "rev-vdW-DF2_prefactor_over_the_top_at_300_°C_per_s": "1.1e+13", "log10_rate_constant_per_s": {"rev-vdW-DF2": [7.5, 8.5, 9.2], "r²SCAN+rVV10": [6.7, 7.8, 8.6], "optB88-vdW": [7.7, 8.7, 9.4], "RPBE": [10.7, 11.1, 11.4], "range": [4.0, 3.3, 2.8], "range_without_RPBE": [1.0, 0.9, 0.8]}}, "backward": {"rev-vdW-DF2_zero_point_change_to_the_top_eV": -0.02, "rev-vdW-DF2_prefactor_over_the_top_at_300_°C_per_s": "3.0e+11", "log10_rate_constant_per_s": {"rev-vdW-DF2": [7.2, 7.9, 8.5], "r²SCAN+rVV10": [7.9, 8.5, 9.0], "optB88-vdW": [6.6, 7.5, 8.1], "RPBE": [6.1, 7.1, 7.7], "range": [1.8, 1.4, 1.3], "range_without_RPBE": [1.3, 1.0, 0.9]}}}, "in_rev-vdW-DF2": {"apart": {"Al(C2H5)(EtCp)*": "Al to 2 Al and 2 Co; C to 1 Co (×2); C to 1 Al and 1 Co (×2); C to 1 Al", "Al(C2H5)*": "Al to 2 Al and 2 Co", "(EtCp)*": "C to 1 Co (×2); C to 1 Al and 1 Co"}, "along_the_path": {"before": {"eV_against_the_top_on_the_structures_mesh": -0.51, "parting_Al1–C23_Å": 2.25, "bonded": "Al to 2 Al and 2 Co; C to 1 Co (×2); C to 1 Al and 1 Co (×2); C to 1 Al"}, "top": {"eV_against_the_top_on_the_structures_mesh": 0.0, "parting_Al1–C23_Å": 3.11, "bonded": "Al to 2 Al and 2 Co; C to 1 Co (×2); C to 1 Al and 1 Co (×2); C to 1 Al"}, "after": {"eV_against_the_top_on_the_structures_mesh": 0.0, "parting_Al1–C23_Å": 3.15, "bonded": "Al to 2 Al and 2 Co; C to 1 Co (×2); C to 1 Al and 1 Co (×3)"}}, "at_the_top": {"bonds_to_the_slab_Å": {"Al1–Co(s)": [2.34, 2.38], "Al1–Al(s)": [2.66, 2.79], "C16–Co(s)": [2.01], "C17–Co(s)": [2.24], "C17–Al(s)": [2.31], "C19–Co(s)": [2.12], "C19–Al(s)": [2.45], "C21–Co(s)": [2.05], "C23–Al(s)": [2.32]}, "own_bonds_Å": {"Al1–C2": 1.98, "C2–C5": 1.54, "C9–C13": 1.52, "C13–C16": 1.51, "C16–C17": 1.45, "C17–C19": 1.5, "C19–C21": 1.44, "C16–C23": 1.45, "C21–C23": 1.48}, "bader_charge_e": -0.1, "bader_charges_e": {"Al1": 1.57, "C2": -0.67, "C5": 0.04, "C9": 0.01, "C13": 0.07, "C16": -0.1, "C17": -0.34, "C19": -0.24, "C21": -0.15, "C23": -0.35}, "work_function_eV": {"clean": 5.01, "with_it": 4.22}, "d_band_centre_of_the_bonded_atoms_when_clean_eV": -0.72, "moment_of_the_cell_μB": 1.23, "largest_move_of_a_slab_atom_Å": 0.35, "wavenumbers_cm-1": "25 45 64 72 97 117 120 136 149 175 194 201 228 242 273 298 305 339 414 520 556 574 600 643 709 752 773 796 808 878 888 897 928 930 942 973 981 1020 1034 1050 1131 1162 1188 1208 1239 1244 1269 1291 1333 1346 1366 1371 1392 1397 1416 1429 1446 1455 2772 2882 2907 2925 2930 2945 2958 2979 2990 3004 3019 3046 3053 3067", "structure_Å": "Al1 0.00 0.00 1.71; C2 -0.08 0.07 3.69; H3 -0.69 0.97 3.90; H4 0.92 0.30 4.10; C5 -0.69 -1.16 4.38; H6 -1.67 -1.41 3.96; H7 -0.82 -1.00 5.46; H8 -0.05 -2.05 4.26; C9 5.80 -1.77 3.00; H10 6.12 -1.27 2.06; H11 6.20 -2.80 2.98; H12 6.27 -1.24 3.83; C13 4.28 -1.74 3.12; H14 4.00 -2.07 4.14; H15 3.93 -0.69 3.04; C16 3.48 -2.58 2.17; C17 3.62 -3.99 1.91; H18 4.49 -4.55 2.26; C19 2.26 -4.63 1.85; H20 2.10 -5.61 2.32; C21 1.29 -3.57 1.92; H22 0.34 -3.67 2.46; C23 2.07 -2.31 1.98; H24 1.68 -1.42 2.48; Al(s) -1.09 1.58 -0.14; Al(s) 1.24 -1.72 -0.10; Co(s) 1.26 0.73 -0.17; Co(s) -1.05 -0.92 -0.17; Co(s) 3.58 -2.60 0.16; Al(s) 3.65 -5.11 -0.11; Co(s) 1.32 -4.25 -0.01"}}, "notes": ["Whatever has over nine atoms other than H is in a wider cell than the rest. Each energy is taken against its own cell's clean slab."], "doubts": ["Some of these results are doubtful; see the notes after them."], "notes_on_the_results": {"doubts": ["Al(C2H5)(EtCp)* had the program's warning on its electronic state: unconfirmed nonmagnetic state.", "Al(C2H5)(EtCp)* has a ring that lies on the slab, and holds its Al by only one carbon, so it's well on the way to splitting.", "On a rigid slab the saddle has no imaginary mode, so its lowest one is left out of the rates.", "The top has a moment, but r²SCAN+rVV10 would make the whole slab a magnet. So that method ran without spin, and its energy includes rev-vdW-DF2's change with spin, of -0.02 eV."]}, "run_times": ["a search for a fragment's poses with the learned potential PET-MAD (136 atoms): 1,410 s on 16 vCPUs (AMD EPYC).", "a search for a step's saddles with the learned potential PET-MAD (136 atoms): 1,856 s on 16 vCPUs (Intel Xeon).", "rev-vdW-DF2 search for a saddle and its ends in our DFT code, with the learned potential PET-MAD choosing the steps, 2 runs (136 atoms): 587 to 3,758 s each on 16 vCPUs (AMD EPYC, Intel Xeon).", "rev-vdW-DF2 relaxation of a slab in our DFT code (112 atoms): 90 s on 16 vCPUs (AMD EPYC).", "rev-vdW-DF2 single point on a slab in our DFT code, with a search for lower electronic states, 4 runs (112 to 136 atoms): 39 to 1,144 s each on 16 vCPUs (AMD EPYC).", "r²SCAN+rVV10 single point on a slab in our DFT code, with a search for lower electronic states, 2 runs (112 to 136 atoms): 229 to 319 s each on 16 vCPUs (AMD EPYC).", "optB88-vdW single point on a slab in our DFT code, with a search for lower electronic states, 2 runs (112 to 136 atoms): 59 to 3,133 s each on 16 vCPUs (AMD EPYC).", "RPBE single point on a slab in our DFT code, with a search for lower electronic states, 2 runs (112 to 136 atoms): 37 to 2,881 s each on 16 vCPUs (AMD EPYC, Intel Xeon).", "searches for saddles and their ends with a learned potential, and not DFT (136 atoms): 31 s on one shared H100.", "rev-vdW-DF2 force constants of an adsorbate by finite differences in our DFT code, 4 runs (136 atoms): 898 to 2,523 s each on 16 vCPUs (AMD EPYC, Intel Xeon)."]}